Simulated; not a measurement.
{"property": "capture of carriers at a defect's level", "host": "4H-SiC", "formula": "SiC", "space_group": "P6_3mc", "defect": "Au on a site of Si", "symbol": "Au_Si", "level": "(0/-1)", "lies_on": "the hexagonal site of Si", "series": ["Capture at the levels of Au_Si in 4H-SiC", "Capture at the (0/-1) level of Au_Si in 4H-SiC, alone and with a neighbouring defect", "Capture at the (0/-1) level of defects on a site of Si in 4H-SiC", "Capture at the (0/-1) level of Au on a group-IV site, in several hosts"], "method": "Every value is calculated by DFT, and not measured, in our plane-wave PAW DFT code. Each is under its method's name: the screened hybrid HSE06; DD-r²SCAN, which is r²SCAN with a share of 1/ε∞ = 0.151 of unscreened exact exchange; the middle-range hybrid HISS; or plain r²SCAN, whose gap is too narrow. The cell has 160 sites, on r²SCAN's lattice, with a shifted 2×2×2 k-mesh and smooth cutoffs centred on 390 eV (HSE06 and HISS) and 420 eV (DD-r²SCAN and r²SCAN). Each charge's start came from a search of many sites, shapes and spins in r²SCAN and HSE06. HSE06 relaxed those starts. To find two states that a downhill path joins, one charge's structure is then given the other charge and relaxed. Each method relaxed both states at those spins, and followed each along the line through the minima, with closed shells kept unpolarised. Lower electronic states were searched for at both minima's structures, and not at the other points. The points take a looser SCF tolerance than the default, which moved a test's energy by under 0.2 meV. Where the carrier leaves its orbital on the defect, the difference of the two curves is extended as a straight line. Levels have Kumagai and Oba's correction (Phys. Rev. B 89, 195205), and count from that method's own band edges. The ions beyond the cell are added, as a second vibration that a point charge displaces, to the relaxation energies, Huang–Rhys factors, light, barriers and cross-sections. Cross-sections follow Alkauskas, Yan and Van de Walle (Phys. Rev. B 90, 075202), on each method's anharmonic curves. All take HSE06's electron–phonon coupling with the bands within 26 meV of the edge, uncorrected for the cell's charge, and a point charge's Sommerfeld factor at HSE06's harmonic mean mass. That analysis is by our own code. There is no spin–orbit coupling, dispersion term, vibrational entropy or narrowing of the gap by vibrations.", "lab_check": {"result": "This kind missed most of the marks that were set before it was compared with measurements. Only its levels passed. The figures are HSE06's, mostly for Si, Ge and GaN, and no gate oxide or silicon nitride was checked.", "levels": "Passed in HSE06 and DD-r²SCAN, and missed in the other two. 55 of 57 were found, and missed by 0.13 eV on average (10% of the gap), and by up to 0.67. DD-r²SCAN's missed by 0.13, HISS's by 0.18 and r²SCAN's by 0.28. Differences within a host missed by 0.14 eV, which is 90% of their mean size, though those over 0.2 eV had the right sign in 93% of pairs. The only three in oxides (Ga₂O₃ and ZnO) were all about 0.4 eV too shallow (34 to 71% of their depth). HSE06's gaps of GaN and AlN are 8% too narrow, and the other hybrids' 5 to 16% too wide. Oxides' gaps may be further off.", "relaxation_energies": "Missed. 20 were too large by 0.17 eV on average (53% of the measured mean), as an offset and not a factor, and the other hybrids' were larger still. In GaN about 0.07 eV of that comes from how the measured ones are defined. Changes within a host were good to 28%, and those over 0.1 eV had the right sign in 96% of pairs. Ten phonon energies were 37% too low, largely as they leave out the ions beyond the cell.", "light": "Missed. All 16 energies were too low, by 0.45 eV on average (17%; DD-r²SCAN's missed by 12% and HISS's by 11%) and by up to 1.3 in ZnO, though changes over 0.2 eV within a host all had the right sign. Ten widths in GaN were within 11% on average, but their order was unreliable.", "cross_sections": "Missed badly. 30 of 44 got a value. The 16 that release under three times their relaxation energy were off by a median factor of 10, and by up to 10⁵. The other 14 were off by a median factor of about 6,000, and by up to 10¹⁰ or more, nearly all too low, as were all 7 at attractive centres.", "barriers": "Missed. The cross-sections' own had a value for only 11, which missed by 0.02 eV on average, or as much as their size. Of the 16 classical barriers on the curves, 8 were under 0.1 eV, and the rest were 0.12 to 2.3 eV. So a high barrier or a small cross-section here doesn't show that the real capture is slow."}, "known_error": "A random sample, of 69 levels of 25 defects, was repeated in HSE06 in a cell about twice as large, at one k-point. In gaps over 2 eV the levels moved by 0.3% of the gap on average, the relaxation energies by 1.5% of their mean and the barriers by 5% of theirs. In narrower gaps those were 1.3%, 7% and 27%, the last mostly in a few cases. Cross-sections typically moved under twofold, but at worst by over 10⁵ (in Ge). By the later, fuller set of those repeats, about one in nine distances between the minima, and one in seven Huang–Rhys factors, moved by 10% or more. Searching 26 crossings in all coordinates changed their barriers by about 20% of their mean, and lowered 5 by over 0.1 eV. In a small cell, VASP's HSE06 repeated 172 sums of the two relaxation energies to 0.3% of their mean in the wider gaps, and to 0.5% in the narrower. In one more it ended in another electronic state, and was 55% higher. A barrier that rests on an extended curve is rough. Searching 47 defects again, with three times the random moves, found a state that was over 0.1 eV lower at 5 of their 154 stable charges (3%), all in oxides.", "definitions": "Q is the mass-weighted distance along the straight line from the higher charge's minimum (x = 0) to the lower's (x = 1). A charge's relaxation energy is its energy at the other's structure above its own minimum. Its phonon energy is from the cell's curvature along Q about that minimum, and its Huang–Rhys factor counts the phonons in its relaxation. A barrier on the curves is the least classical energy at which the two states meet, with the carrier at its band's edge. Tunnelling or a crossing off the line can make a real activation energy far lower, and a repulsive centre's field adds to it. Marcus's is (released − λ)²/4λ, for the mean relaxation energy λ, where the two are within twofold. A capture is inverted if it releases more than the final charge's relaxation energy. Light's energies are vertical ones, between the level and that band's edge. They're given where they lie in the gap and both charges keep the carrier on the defect, and don't show that it glows. A width is at half height, for a Gaussian. It takes one vibration along the line for all those in the cell, and so is narrower than they would give wherever soft and stiff ones both take part. A cross-section is for direct capture by many phonons alone, into one final structure, and is the coefficient over √(3kT/m), with the density-of-states mass. It leaves out capture through excited or hydrogen-like states, other vibrations, Auger capture and light, so a real one can be far larger. The carrier is taken to be in its band, though many oxides trap holes by themselves. A host's atom between the sites, with an empty site beside it, has sometimes just swung aside by about 1 Å, with its bonds whole. A small v is a vacancy.", "band_gap_eV": {"HSE06": 3.14, "DD-r²SCAN": 3.5, "HISS": 3.68, "r²SCAN": 2.61}, "level_above_valence_band_eV": {"HSE06": 1.54, "DD-r²SCAN": 1.73, "HISS": 1.84, "r²SCAN": 1.25}, "distance_between_the_minima_u½Å": {"HSE06": 1.07, "DD-r²SCAN": 1.07, "HISS": 1.1, "r²SCAN": 1.0}, "longest_move_of_an_atom_Å": {"HSE06": 0.06, "DD-r²SCAN": 0.06, "HISS": 0.06, "r²SCAN": 0.06}, "part_of_each_relaxation_energy_from_ions_beyond_the_cell_eV": 0.09, "states": [{"charge": 0, "net_spin_μB": 3, "structure_in_HSE06": "One Au lies on a 4-fold site of Si, with 4 C at 2.12 to 2.13 Å.", "relaxation_energy_eV": {"HSE06": 0.26, "DD-r²SCAN": 0.27, "HISS": 0.29, "r²SCAN": 0.25}, "phonon_energy_meV": {"HSE06": 35, "DD-r²SCAN": 36, "HISS": 37, "r²SCAN": 36}, "Huang_Rhys_factor": {"HSE06": 5.7, "DD-r²SCAN": 5.7, "HISS": 6.1, "r²SCAN": 5.1}}, {"charge": -1, "net_spin_μB": 2, "structure_in_HSE06": "One Au lies on a 4-fold site of Si, with 4 C at 2.12 to 2.14 Å.", "relaxation_energy_eV": {"HSE06": 0.26, "DD-r²SCAN": 0.27, "HISS": 0.29, "r²SCAN": 0.25}, "phonon_energy_meV": {"HSE06": 36, "DD-r²SCAN": 37, "HISS": 38, "r²SCAN": 37}, "Huang_Rhys_factor": {"HSE06": 5.6, "DD-r²SCAN": 5.6, "HISS": 6.0, "r²SCAN": 5.0}}], "electron_capture": {"reaction": "Au_Si(0) + e⁻ → Au_Si(-1)", "centre": "neutral", "energy_released_eV": {"HSE06": 1.6, "DD-r²SCAN": 1.78, "HISS": 1.84, "r²SCAN": 1.36}, "barrier_rests_on_an_extended_curve_in": "HSE06, DD-r²SCAN, HISS and r²SCAN", "Marcus's_barrier_eV": {"HSE06": 1.69, "DD-r²SCAN": 2.11, "HISS": 2.12, "r²SCAN": 1.25}, "emitted_light_eV": {"HSE06": 1.33, "DD-r²SCAN": 1.51, "HISS": 1.56, "r²SCAN": 1.11}, "its_width_at_0_K_eV": {"HSE06": 0.31, "DD-r²SCAN": 0.31, "HISS": 0.31, "r²SCAN": 0.3}, "absorbed_light_that_frees_the_carrier_eV": {"HSE06": 1.86, "DD-r²SCAN": 2.05, "HISS": 2.13, "r²SCAN": 1.6}, "doubts_on_the_cross_section": "In HSE06 the capture releases over three times its relaxation energy, where one vibration gives far too little, and other routes usually take over.", "direct_multiphonon_cross_section_at_300_K_cm²": {"HSE06": 2.6e-23, "DD-r²SCAN": "under 1e-24", "HISS": "under 1e-24", "r²SCAN": 1.7e-21}, "in_HSE06": {"coupling_eV_per_u½Å": 0.028, "coupling_taken_at": "Au_Si(-1)", "Sommerfeld_factor_at_300_K": 1.0, "coefficient_at_300_K_cm³_per_s": 5.1e-16, "cross_section_cm²": {"150 K": 1.2e-23, "450 K": 9e-23}, "its_activation_energy_near_300_K_eV": 0.06}}, "hole_capture": {"reaction": "Au_Si(-1) + h⁺ → Au_Si(0)", "centre": "attractive", "energy_released_eV": {"HSE06": 1.54, "DD-r²SCAN": 1.73, "HISS": 1.84, "r²SCAN": 1.25}, "Marcus's_barrier_eV": {"HSE06": 1.55, "DD-r²SCAN": 1.97, "HISS": 2.1, "r²SCAN": 1.02}, "emitted_light_eV": {"HSE06": 1.28, "DD-r²SCAN": 1.46, "HISS": 1.55, "r²SCAN": 1.0}, "its_width_at_0_K_eV": {"HSE06": 0.31, "DD-r²SCAN": 0.31, "HISS": 0.32, "r²SCAN": 0.3}, "absorbed_light_that_frees_the_carrier_eV": {"HSE06": 1.81, "DD-r²SCAN": 1.99, "HISS": 2.12, "r²SCAN": 1.5}, "doubts_on_the_cross_section": "In HSE06 the capture releases over three times its relaxation energy, where one vibration gives far too little, and other routes usually take over. The coupling along the line is very weak, as it is where symmetry forbids it, so other vibrations, or a band just past the edge, may carry the capture. An attractive centre often captures much faster through its hydrogen-like states.", "direct_multiphonon_cross_section_at_300_K_cm²": {"HSE06": 1.4e-24, "DD-r²SCAN": "under 1e-24", "HISS": "under 1e-24", "r²SCAN": 2.2e-22}, "in_HSE06": {"coupling_eV_per_u½Å": 0.0007, "coupling_taken_at": "Au_Si(0)", "Sommerfeld_factor_at_300_K": 13.0, "coefficient_at_300_K_cm³_per_s": 1.3e-17, "cross_section_cm²": {"150 K": 1e-24, "450 K": 3.3e-24}, "its_activation_energy_near_300_K_eV": 0.04}}, "agreement_between_methods": {"the_level_lies": {"in the gap's lower half": "HSE06, DD-r²SCAN, HISS and r²SCAN"}, "the_lower_barrier_on_the_curves_is": {"the electron's": "HSE06, DD-r²SCAN and HISS", "the hole's": "r²SCAN"}, "the_electron's_capture_is": {"inverted": "HSE06, DD-r²SCAN, HISS and r²SCAN"}, "the_hole's_capture_is": {"inverted": "HSE06, DD-r²SCAN, HISS and r²SCAN"}, "range_of_λ_among_the_hybrids_as_percent_of_its_mean": 8}, "atoms_in_HSE06": {"orbital_that_takes_the_carrier": "By Löwdin's projections at x = 0.5 and one k-point, which can make like atoms differ, it has 38% on C4 (mostly p), 19% on Au1 (mostly d) and 6% on C1 (mostly p), and 5% on the half of the atoms that is furthest from the defect.", "bonds_and_near_distances_that_change_most_Å_from_0_to_-1": ["C4–Si6 1.853 → 1.813", "Si4–C4 1.853 → 1.813", "C4–Si5 1.853 → 1.814", "Si3–C1 1.855 → 1.825", "Si1–C3 1.856 → 1.826", "Si2–C2 1.856 → 1.827"], "columns": "atom | place at x = 0, in Å from the defect's middle | move to x = 1, in Å | moments at x = 0 and 1, in μB | Bader charges likewise", "nearest_atoms": ["Au1 | 0.00 0.00 0.00 | 0.00 0.00 0.06 | 0.70 0.51 | 0.24 0.16", "C1 | 0.00 2.00 -0.70 | 0.00 -0.02 -0.03 | 0.30 0.24 | -2.28 -2.35", "C2 | 1.73 -1.00 -0.70 | -0.01 0.01 -0.03 | 0.30 0.25 | -2.28 -2.34", "C3 | -1.73 -1.00 -0.70 | 0.01 0.01 -0.03 | 0.30 0.25 | -2.28 -2.35", "C4 | 0.00 0.00 2.13 | 0.00 0.00 0.05 | 0.30 0.03 | -2.28 -2.56", "Si1 | -1.55 -0.90 -2.55 | 0.01 0.00 0.00 | 0.04 0.02 | 2.88 2.88", "Si2 | 1.56 -0.90 -2.55 | 0.00 0.00 0.00 | 0.04 0.02 | 2.88 2.88", "Si3 | 0.00 1.80 -2.55 | 0.00 0.00 0.00 | 0.04 0.02 | 2.88 2.89", "Si4 | -1.56 -0.90 2.56 | 0.03 0.02 0.01 | 0.04 0.01 | 2.87 2.88", "Si5 | 0.00 1.80 2.56 | 0.00 -0.03 0.01 | 0.04 0.01 | 2.87 2.88", "Si6 | 1.56 -0.90 2.56 | -0.03 0.01 0.01 | 0.04 0.01 | 2.87 2.88"]}, "curves_in_HSE06": {"columns": "x | Q in u½Å | the cell's energy in eV above its own minimum, of Au_Si(0) | of Au_Si(-1). Brackets mark a point that the curve leaves out, as one charge's electrons are changing their state there or before it, and a dash one that wasn't obtained.", "points": ["-4.06 | -4.34 | 2.589 | –", "-2.94 | -3.14 | 1.391 | –", "-1.90 | -2.03 | 0.592 | –", "-0.90 | -0.96 | 0.136 | (0.488)", "0.00 | 0.00 | 0.000 | 0.175", "0.25 | 0.27 | 0.011 | 0.099", "0.50 | 0.53 | 0.043 | 0.044", "0.75 | 0.80 | 0.098 | 0.011", "1.00 | 1.07 | 0.174 | 0.000", "1.88 | 2.02 | 0.630 | 0.145", "2.79 | 2.98 | 1.404 | 0.610", "3.69 | 3.94 | 2.483 | 1.410", "4.61 | 4.93 | (3.919) | 2.611"]}, "host_crystal": {"primitive_cell_Å": ["3.0779 0.0000 0.0000", "-1.5390 2.6655 0.0000", "0.0000 0.0000 10.0772"], "supercell_matrix": [[0, 4, 0], [2, -1, -1], [-5, -2, 0]], "nearest_image_Å": 12.3, "means_over_directions_in_r²SCAN": {"optical_permittivity": 6.64, "static_permittivity": 10.0, "mean_longitudinal_optical_phonon_meV": 121}, "masses_of_one_band_and_valley_in_HSE06": {"electron": {"density_of_states": 0.35, "harmonic_mean": 0.34}, "hole": {"density_of_states": 1.6, "harmonic_mean": 0.68}}}, "run_times": ["HSE06 relaxation and search for lower electronic states in our DFT code, 3 runs (160 atoms): 20 to 28 s each on one H200.", "HSE06 in our DFT code: both charges' relaxations, the points of both curves, and the searches for lower electronic states (160 atoms): 180 s on one H200.", "HSE06 relaxation of the perfect supercell, and band edges in the primitive cell, in our DFT code (160 atoms): 12 s on one H200.", "HSE06 electron–phonon couplings with the band edges in our DFT code (160 atoms): 126 s on one H100.", "DD-r²SCAN in our DFT code: both charges' relaxations, the points of both curves, and the searches for lower electronic states (160 atoms): 221 s on one H200.", "DD-r²SCAN relaxation of the perfect supercell, and band edges in the primitive cell, in our DFT code (160 atoms): 17 s on one H200.", "HISS in our DFT code: both charges' relaxations, the points of both curves, and the searches for lower electronic states (160 atoms): 263 s on one H100.", "HISS relaxation of the perfect supercell, and band edges in the primitive cell, in our DFT code (160 atoms): 33 s on one H200.", "r²SCAN in our DFT code: both charges' relaxations, the points of both curves, and the searches for lower electronic states (160 atoms): 680 s on 32 vCPUs (AMD EPYC).", "r²SCAN relaxation of the perfect supercell, and band edges in the primitive cell, in our DFT code (160 atoms): 19 s on 32 vCPUs (AMD EPYC)."]}